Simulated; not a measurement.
{"formula": "SmAuSn", "space_group": "P6_3mc", "property": "Raman spectrum", "method": {"name": "harmonic modes at Γ, from force constants by perturbation theory in r²SCAN", "program": "Our DFT code, with our own scripts for the modes and their symmetries", "known_error": "In our tests on 8 metals, half of 23 measured Raman lines were met within 2.1%, but three were 13 to 15% off."}, "notes": ["The lines' areas aren't calculated.", "The k-points can move a metal's low modes far: in our tests a denser mesh raised one by half in one metal, and made a large imaginary one real in another.", "Our tests of these vibrations against measurement had no crystal with a partly filled 4f shell in the core.", "The values leave out spin–orbit coupling.", "The remaining notes are on the crystal's structure and ground state.", "A real form can lie above another if it is made at high pressure or temperature. DFT can also misrank two forms, as r²SCAN puts rutile above anatase, and hcp Co above bcc.", "Sm is calculated as trivalent, with its 4f electrons held in the core, so their moment and levels are left out. Its PAW file is pslibrary's, regenerated with an added f projector that was set by agreement with VASP.", "The ground state's values with spin–orbit coupling are our DFT code's without it, plus the changes that VASP finds in r²SCAN, since our DFT code can't add it with our PAW files that hold 4f electrons in the core."], "caution": "Some of these results are doubtful; see the notes after them.", "values": {"lines_allowed_by_symmetry": 7, "strongest_line_cm-1": null, "strongest_line_percent_of_area": null, "strongest_line_efficiency_1e-9_per_cm_per_sr": null, "total_efficiency_1e-9_per_cm_per_sr": null, "lines": [{"frequency_cm-1": 62, "symmetry": "E2", "kinetic_energy_and_motion": "Au 73%, Sm 17%"}, {"frequency_cm-1": 78, "symmetry": "A1", "kinetic_energy_and_motion": "Au 54%, Sm 40%"}, {"frequency_cm-1": 105, "symmetry": "E2", "kinetic_energy_and_motion": "Sm 70%, Sn 25%"}, {"frequency_cm-1": 114, "symmetry": "E1", "kinetic_energy_and_motion": "Au 50%, Sm 49%"}, {"frequency_cm-1": 123, "symmetry": "A1", "kinetic_energy_and_motion": "Sn 69%, Sm 28%"}, {"frequency_cm-1": 152, "symmetry": "E2", "kinetic_energy_and_motion": "Sn 65%, Au 22%"}, {"frequency_cm-1": 153, "symmetry": "E1", "kinetic_energy_and_motion": "Sn 73%, Sm 19%"}], "optical_modes_by_where_symmetry_allows_them": {"Raman": "3E2", "Raman and infrared": "2A1 + 2E1", "neither Raman nor infrared": "3B1"}}, "structure": {"cell": {"a": 4.712, "c": 7.588}, "sites": [["Sm", "2a", 0, 0, 0], ["Au", "2b", "1/3", "2/3", 0.1769], ["Sn", "2b", "1/3", "2/3", 0.775]], "relaxed_in": "r²SCAN", "starting_structure": "a calculated one from the Materials Project"}, "ground_state": {"method": "r²SCAN", "program": "our DFT code", "energy_above_hull_meV_per_atom": 34, "magnetic_order_without_4f_moments": "none"}, "notes_on_the_results": {"notes": ["In r²SCAN the crystal has no gap, so any laser would be in resonance.", "A separate calculation of its harmonic spectrum, by frozen waves, found no imaginary mode at its own wavevectors.", "The remaining notes are on the crystal's structure and ground state.", "The crystal lies 34 meV per atom above another structure of this formula, one from the Materials Project in space group F-43m."]}, "run_times": {"this_property": ["Our DFT code, r²SCAN DFPT Γ-point phonons with their ground state (6 atoms, 847 k-points): 4.0 min on 16 vCPUs (Intel Xeon)."]}}